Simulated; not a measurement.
{"formula": "YNiC2", "space_group": "Amm2", "property": "surface energy and work function", "of": {"face": "(0 1 1)", "terminations": ["half a plane of Y, with C at 0.53 Å beneath it as cut", "half a plane of Y, with Ni at 1.40 Å beneath it as cut"]}, "method": {"name": "r²SCAN on a slab", "program": "dft", "known_error": "In our r²SCAN tests, work functions were 0.2 eV too low on average and up to 0.7 (37 faces of 16 crystals), and five elements' mean surface energies within 21% of measurement; compounds' are untested."}, "notes": ["The slab has no spin, so any moment that Ni would take up at the face is left out.", "The surface stress is rough: in our test on one face of a metal, it went from 0.8 to 1.9 N/m with the mesh and the thickness.", "The cut leaves half of one plane on each side, and a face that ends in a whole plane can have very different values.", "The cut breaks 29.6 Y–C (2.64 to 2.67 Å), 22.2 Y–Ni (2.95 Å) and 7.4 Ni–C (1.93 Å) bonds per nm², for the two new faces together.", "The slab's two sides differ, so its energy and stress are their means, and any pair of numbers is in the order of the terminations.", "The slab is bare and stoichiometric. A learned potential (PET-OMat) chose its cut and starting positions, from which r²SCAN relaxed it, with its middle held. A reconstruction may have been missed, and no other thickness was tried."], "values": {"mean_surface_energy_J_per_m2": 2.15, "work_function_eV": [2.08, 2.44], "mean_tensile_surface_stress_averaged_over_directions_N_per_m": 0.1, "outer_atoms_move_out_from_slab_middle_A": [{"Y": -0.14}, {"Y": -0.09}]}, "structure": {"cell": {"a": 3.613, "b": 4.484, "c": 5.979}, "sites": [["Y", "2a", 0, 0, 0], ["Ni", "2b", 0.5, 0, 0.3902], ["C", "4e", 0.5, 0.1524, 0.7001]], "relaxed_in": "r²SCAN", "starting_structure": "a calculated one from the Materials Project", "slab": {"atoms": 32, "thickness_A": 14.3, "surface_cell": {"a": 3.74, "b": 7.23, "gamma": 90.0}}}, "ground_state": {"method": "r²SCAN", "program": "dft", "energy_above_hull_meV_per_atom": 0, "magnetic_order": "none"}, "notes_on_the_results": {"notes": ["Another cut of this face gives 2.07 J/m², as the mean of its two sides."]}, "run_times": {"this_property": ["The learned potential PET-OMat, first guess at the structure, which DFT may not use (4 atoms): 7 s on 4 vCPUs (AMD EPYC).", "The learned potential PET-OMat, screening and relaxations of candidate slabs, 3 runs (at most 112 atoms): from 35 s (1 face) to 2.4 min (12 faces) on 16 vCPUs (AMD EPYC), summing to 3.8 min.", "r²SCAN relaxation in a fixed cell, 5 runs (cell with vacuum): from 32 s (16 atoms, 100 k-points, 6 steps) to 2.3 min (32 atoms, 50 k-points, 5 steps) on 16 vCPUs, summing to 5.4 min.", "r²SCAN single point, 7 runs: from 19 s (8 atoms, 2,160 k-points) to 1.7 min (32 atoms, 120 k-points, cell with vacuum) on 16 vCPUs (AMD EPYC), summing to 5.8 min.", "r²SCAN single point, 3 runs (4 atoms): from 22 s (4,050 k-points) to 80 s (4,290 k-points) on 4 vCPUs (AMD EPYC), summing to 2.4 min.", "Together these used 4.2 vCPU-hours.", "These runs were for 5 cuts of its faces together."]}}